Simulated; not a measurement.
{"formula": "Li2InGaSe4", "space_group": "I-4", "property": "spin–orbit splittings at the band edges", "method": {"name": "r²SCAN with spin–orbit coupling", "program": "dft", "known_error": "In our tests on 11 semiconductors with no atom heavier than tellurium, r²SCAN's split-off energies were typically 5% under the measured ones (in Carrier and Wei, arXiv:cond-mat/0403409), while its gaps are usually too narrow, and its spin splittings have had only one test against measurement (Sakano et al., arXiv:1205.3005)."}, "notes": ["The bands, and so the gap, were made self-consistent with spin–orbit coupling, with no atom moved.", "The remaining notes are on the crystal's structure and ground state.", "The gap in r²SCAN+rVV10 is typically 20 to 30% too narrow, by our tests."], "structure": {"cell": {"a": 5.896, "c": 11.23}, "sites": [["Li", "2a", 0, 0, 0], ["Li", "2c", 0, 0.5, 0.25], ["In", "2b", 0, 0, 0.5], ["Ga", "2d", 0, 0.5, 0.75], ["Se", "8g", 0.2344, 0.2542, 0.8692]], "relaxed_in": "r²SCAN+rVV10", "starting_structure": "a calculated one from the Open Quantum Materials Database"}, "values": {"r²SCAN_gap_without_the_coupling_eV": 2.43, "r²SCAN_gap_with_the_coupling_eV": 2.33, "valence_top_at": "Γ", "conduction_bottom_at": "Γ", "valence_split_off_energy_eV": 0.39, "valence_spin_splitting_meV": 0, "valence_spin_splitting_coefficient_α_eV_Å": 0.1, "conduction_spin_splitting_meV": 0, "conduction_spin_splitting_coefficient_α_eV_Å": "under 0.05"}, "ground_state": {"method": "r²SCAN+rVV10", "program": "dft", "energy_above_hull_meV_per_atom": 1, "magnetic_order": "none"}, "notes_on_the_results": {"notes": ["Without the coupling, the valence edge at Γ has three levels within 113 meV. With it, the second pair of levels there lies 82 meV lower than the first, and the third 439 meV lower. That fits one threefold level which the crystal field has split, with a split-off energy of 388 meV, though the levels' orbitals weren't examined.", "Without the coupling, the conduction edge isn't a threefold level that lies clear of the other bands, so it gets no split-off energy.", "Spins at the valence edge: the band's two branches lie within 1 meV of each other. Near Γ they part by 2αk, with a linear coefficient α of 0.10 eV Å across [0 0 1] and next to nothing along it. The spins turn the opposite way to k as k goes round the point, in Dresselhaus's pattern. Their component along any one axis makes up at most 50% of their squared length, with each direction of k weighted by its splitting squared. Rashba's pattern makes up 0% of the spins' squared length, with the same weights.", "Spins at the conduction edge: the band's two branches lie within 1 meV of each other. Near Γ they have no splitting that is linear in k, or one with a coefficient under 0.05 eV Å. The fit gives about 0.021, which is too small to be resolved here."]}, "run_times": {"this_property": ["r²SCAN single point, 2 runs (8 atoms): 8 s (4×4×4 k-mesh) and 21 s (200 k-points) on 4 vCPUs (Intel Xeon).", "r²SCAN single point with band energies, 2 runs (8 atoms, 4×4×4 k-mesh): 11 s (bands at 3 k-points) and 19 s (bands at 62 k-points) on 4 vCPUs (Intel Xeon).", "r²SCAN+SOC single point with band energies (8 atoms, 4×4×4 k-mesh, with a search for the band edges over many further k-points): 21 s on 16 vCPUs (Intel Xeon).", "Together these used 9.5 vCPU-minutes."]}}